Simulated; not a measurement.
{"material": "NbRh on α-Ga₂O₃(11-20)", "family": "contacts to zinc oxide and gallium oxide", "design": {"semiconductor": "alpha-Ga2O3", "face": "(11-20)", "contact": "NbRh"}, "name": "NbRh on α-Ga₂O₃(11-20)", "semiconductor": "alpha-Ga2O3", "semiconductor_face": "(11-20)", "contact": "NbRh", "contact_structure": "relaxed from COD 2310202", "contact_space_group": "P4/mmm", "spin": "none, so any magnetic order is left out", "terminating_element": null, "segregated_element": null, "method": "Periodic cells of alternating semiconductor and contact, each with two interfaces and its own orientation of the contact, which takes the strain. The learned potential PET-MAD chose each cell's endings and arrangement. Our DFT code then relaxed all but the semiconductor's middle in r²SCAN (PAW, 480 eV). A barrier joins r²SCAN's Fermi level to the bulk's HSE06 band edges through the electrostatic potential in that middle, with spin–orbit coupling in the valence edge. It and the interface energy are means of the cell's two interfaces. The interface energy is against the bulk semiconductor and the strained contact, whose strain energy is the learned potential's, at the chemical potentials given, which are in the middle of any range that is left free, and against the pure element for any added atoms. That with no reservoir has each cell at the potentials that favour it least, of those that the two crystals allow. A relaxation has settled once its forces are under 0.12 eV/Å and the next step promises under 0.03 eV, or once they are under 0.35 eV/Å and two steps have gained under 0.03 eV.", "check_against_measurements": {"summary": "This method failed its comparison with measurements on such contacts. Against published electron barriers of 28 contacts on ZnO and β-Ga₂O₃, it was 0.57 eV off (root mean square), and 0.28 eV too low on average. The difference between two contacts was 0.75 eV off, which is worse than the 0.25 eV of predicting none, as it makes barriers vary with the metal far more than measured ones do. Compounds and interface energies are unchecked. That comparison came before the search was made to favour stoichiometric faces, and a rerun of most of its cases was still worse than predicting none. The calculated gaps of ZnO and β-Ga₂O₃ are only 2.50 and 4.19 eV, against a measured 3.35 (as quoted in Allen's thesis, University of Canterbury, 2008) and 4.88 (as quoted by Mock et al., Physical Review B 96, 245205, 2017), so hole barriers are probably too low. So these values are this method's, and aren't known to be a real contact's.", "properties": {}}, "notes": ["every interface is clean and at 0 K; the search lets the outer 3 to 4 Å of each crystal mix, which for a reactive metal can take up most or all of the contact, as that may be only 11 Å thick", "the search is short and can miss the lowest arrangement, and the barriers have no image lowering or band bending", "the k-mesh is shifted to leave out the zone's centre, so states at a band's very edge aren't sampled; a negative barrier means that the Fermi level lies in the band, and its size is rough", "VASP supplied the band edges' small steps from the k-mesh to the true extrema, and the spin–orbit shift", "in choosing the cells, any more or less O than a stoichiometric face has was priced at whichever end of the semiconductor's range of chemical potentials favours it least"], "caution": "Some of these results are doubtful; see the notes after them.", "electron_barrier_eV": 0.75, "hole_barrier_eV": 3.87, "hse06_band_gap_eV": 4.62, "interface_energy_J_per_m2": -1.67, "interface_energy_with_no_reservoir_J_per_m2": 0.47, "values_are": "means over the cells", "cells_without_a_result": 0, "barrier_standard_error_eV": 0.27, "barrier_standard_error_is": "from the 0.27 eV by which such a contact's cells usually scatter", "chemical_potentials_against_the_elements_eV": {"Ga": -2.59, "O": -1.72, "Nb": -0.45, "Rh": -0.45}, "cells": [{"contact_face": "(101)", "contact_strains_percent": [1.0, -6.5], "area_angstrom2": 38.7, "formula": "Ga32Nb18O54Rh18", "electron_barrier_eV": 0.75, "hole_barrier_eV": 3.87, "interface_energy_J_per_m2": -1.67, "k_mesh": [6, 4, 1], "largest_force_eV_per_angstrom": 0.118, "relaxation_settled": true, "thickest_mixed_layer_angstrom": 0.0, "contact_atoms": 36, "contact_atoms_over_3.6_angstrom_from_the_semiconductors": 24, "structure_from_the_learned_potential": {"lattice_angstrom": [[5.325, 0.0, 0.0], [0.659, 7.264, 0.0], [-1.401, 0.78, 35.557]], "species": ["Nb", "Nb", "Nb", "Rh", "Rh", "Rh", "Rh", "Rh", "Rh", "Nb", "Nb", "Nb", "O", "O", "O", "O", "O", "O", "Ga", "Ga", "Ga", "Ga", "O", "O", "O", "O", "O", "O", "Ga", "Ga", "Ga", "Ga", "O", "O", "O", "O", "O", "O", "Ga", "Ga", "Ga", "Ga", "O", "O", "O", "O", "O", "O", "Ga", "Ga", "Ga", "Ga", "O", "O", "O", "O", "O", "O", "Ga", "Ga", "Ga", "Ga", "O", "O", "O", "O", "O", "O", "Ga", "Ga", "Ga", "Ga", "O", "O", "O", "O", "O", "O", "Ga", "Ga", "Ga", "Ga", "O", "O", "O", "O", "O", "O", "Ga", "Ga", "Ga", "Ga", "O", "O", "O", "O", "O", "O", "Nb", "Nb", "Nb", "Rh", "Rh", "Rh", "Rh", "Rh", "Rh", "Nb", "Nb", "Nb", "Nb", "Nb", "Nb", "Rh", "Rh", "Rh", "Nb", "Nb", "Nb", "Rh", "Rh", "Rh"], "cartesian_positions_angstrom": [[2.408, 4.972, -14.394], [0.194, 0.138, -14.393], [3.963, 2.558, -14.384], [1.302, 2.556, -13.981], [5.064, 4.979, -13.972], [2.861, 0.138, -13.972], [1.555, 6.125, -12.22], [3.076, 3.714, -12.202], [4.682, 1.308, -12.204], [0.471, 3.751, -11.526], [4.286, 6.201, -11.512], [2.059, 1.3, -11.496], [4.1, 4.397, -10.48], [2.54, 6.721, -10.462], [0.336, 1.953, -10.408], [2.848, 1.841, -9.676], [5.143, 6.63, -9.572], [1.16, 4.3, -9.534], [1.668, 6.195, -8.834], [4.294, 1.083, -8.741], [1.412, 2.577, -8.684], [4.632, 4.668, -8.655], [0.86, 0.722, -8.022], [4.79, 2.891, -7.976], [3.123, 5.447, -7.818], [5.801, 5.462, -7.253], [3.512, 0.709, -7.015], [2.127, 2.934, -6.981], [1.959, 4.704, -6.236], [1.619, 1.04, -6.243], [4.344, 6.233, -6.223], [4.009, 2.573, -6.213], [3.873, 4.361, -5.511], [2.436, 6.542, -5.507], [5.489, 1.811, -5.275], [2.826, 1.809, -4.738], [1.199, 4.345, -4.517], [5.114, 6.556, -4.513], [1.357, 2.582, -3.738], [4.298, 1.05, -3.738], [4.627, 4.682, -3.738], [1.687, 6.214, -3.738], [0.873, 0.713, -2.982], [4.781, 2.919, -2.982], [3.157, 5.448, -2.76], [5.819, 5.448, -2.225], [3.536, 0.713, -2.003], [2.119, 2.919, -2.003], [4.349, 6.214, -1.246], [1.965, 4.682, -1.246], [1.635, 1.05, -1.246], [4.019, 2.582, -1.246], [3.865, 4.345, -0.489], [2.449, 6.551, -0.489], [5.49, 1.816, -0.267], [2.827, 1.816, 0.267], [1.203, 4.345, 0.489], [5.111, 6.551, 0.489], [1.357, 2.582, 1.246], [4.298, 1.05, 1.246], [4.627, 4.682, 1.246], [1.687, 6.214, 1.246], [0.873, 0.713, 2.003], [4.781, 2.919, 2.003], [3.157, 5.448, 2.225], [0.494, 5.448, 2.76], [3.536, 0.713, 2.982], [2.119, 2.919, 2.982], [4.349, 6.214, 3.738], [1.965, 4.682, 3.738], [1.635, 1.05, 3.738], [4.019, 2.582, 3.738], [3.863, 4.339, 4.513], [2.452, 6.551, 4.518], [5.492, 1.822, 4.738], [2.828, 1.82, 5.276], [1.214, 4.353, 5.506], [5.105, 6.534, 5.51], [4.309, 1.059, 6.214], [4.631, 4.663, 6.223], [1.372, 2.592, 6.243], [1.693, 6.192, 6.237], [0.867, 0.697, 6.98], [4.805, 2.922, 7.015], [3.176, 5.432, 7.254], [0.529, 5.448, 7.818], [3.527, 0.741, 7.975], [2.134, 2.911, 8.021], [4.345, 6.227, 8.655], [1.583, 1.054, 8.681], [4.023, 2.548, 8.742], [1.983, 4.7, 8.835], [2.493, 6.596, 9.532], [3.834, 4.266, 9.572], [5.471, 1.788, 9.673], [2.662, 1.681, 10.406], [1.113, 4.173, 10.463], [4.879, 6.501, 10.48], [0.934, 2.327, 11.493], [4.688, 4.694, 11.51], [3.179, 7.142, 11.525], [3.634, 2.328, 12.203], [5.897, 7.185, 12.204], [2.093, 4.776, 12.221], [5.452, 3.493, 13.974], [3.908, 5.916, 13.977], [1.685, 1.076, 13.984], [4.348, 1.075, 14.384], [2.793, 3.496, 14.392], [1.237, 5.924, 14.395], [1.385, 2.584, 16.579], [2.941, 0.164, 16.577], [5.156, 5.004, 16.58], [4.083, 2.608, 16.629], [0.313, 0.188, 16.631], [2.53, 5.03, 16.629], [5.523, 1.818, 18.979], [2.411, 6.662, 18.979], [3.967, 4.239, 18.982], [2.824, 1.796, 18.929], [5.037, 6.637, 18.928], [1.27, 4.216, 18.928]]}, "structure_relaxed_in_r2scan": {"lattice_angstrom": [[5.325, 0.0, 0.0], [0.659, 7.264, 0.0], [-1.43, 0.732, 35.523]], "species": ["Nb", "Nb", "Nb", "Rh", "Rh", "Rh", "Rh", "Rh", "Rh", "Nb", "Nb", "Nb", "O", "O", "O", "O", "O", "O", "Ga", "Ga", "Ga", "Ga", "O", "O", "O", "O", "O", "O", "Ga", "Ga", "Ga", "Ga", "O", "O", "O", "O", "O", "O", "Ga", "Ga", "Ga", "Ga", "O", "O", "O", "O", "O", "O", "Ga", "Ga", "Ga", "Ga", "O", "O", "O", "O", "O", "O", "Ga", "Ga", "Ga", "Ga", "O", "O", "O", "O", "O", "O", "Ga", "Ga", "Ga", "Ga", "O", "O", "O", "O", "O", "O", "Ga", "Ga", "Ga", "Ga", "O", "O", "O", "O", "O", "O", "Ga", "Ga", "Ga", "Ga", "O", "O", "O", "O", "O", "O", "Nb", "Nb", "Nb", "Rh", "Rh", "Rh", "Rh", "Rh", "Rh", "Nb", "Nb", "Nb", "Nb", "Nb", "Nb", "Rh", "Rh", "Rh", "Nb", "Nb", "Nb", "Rh", "Rh", "Rh"], "cartesian_positions_angstrom": [[2.424, 4.981, -14.374], [0.209, 0.143, -14.37], [3.97, 2.559, -14.36], [1.296, 2.562, -13.98], [5.065, 4.983, -13.966], [2.858, 0.138, -13.949], [1.529, 6.111, -12.207], [3.049, 3.702, -12.188], [4.663, 1.296, -12.195], [0.454, 3.738, -11.506], [4.268, 6.197, -11.481], [2.043, 1.302, -11.457], [4.089, 4.391, -10.458], [2.519, 6.71, -10.44], [0.321, 1.943, -10.36], [2.849, 1.848, -9.653], [5.137, 6.622, -9.542], [1.154, 4.308, -9.503], [1.658, 6.188, -8.821], [4.307, 1.096, -8.746], [1.411, 2.58, -8.673], [4.634, 4.673, -8.648], [0.86, 0.717, -7.995], [4.789, 2.899, -7.947], [3.125, 5.449, -7.782], [5.802, 5.461, -7.22], [3.518, 0.717, -6.994], [2.123, 2.931, -6.955], [1.961, 4.704, -6.235], [1.62, 1.039, -6.246], [4.344, 6.234, -6.226], [4.01, 2.572, -6.213], [3.867, 4.356, -5.483], [2.441, 6.547, -5.483], [5.49, 1.811, -5.252], [2.826, 1.81, -4.713], [1.202, 4.348, -4.499], [5.11, 6.553, -4.496], [1.357, 2.582, -3.738], [4.298, 1.05, -3.738], [4.627, 4.682, -3.738], [1.687, 6.214, -3.738], [0.873, 0.713, -2.982], [4.781, 2.919, -2.982], [3.157, 5.448, -2.76], [5.819, 5.448, -2.225], [3.536, 0.713, -2.003], [2.119, 2.919, -2.003], [4.349, 6.214, -1.246], [1.965, 4.682, -1.246], [1.635, 1.05, -1.246], [4.019, 2.582, -1.246], [3.865, 4.345, -0.489], [2.449, 6.551, -0.489], [5.49, 1.816, -0.267], [2.827, 1.816, 0.267], [1.203, 4.345, 0.489], [5.111, 6.551, 0.489], [1.357, 2.582, 1.246], [4.298, 1.05, 1.246], [4.627, 4.682, 1.246], [1.687, 6.214, 1.246], [0.873, 0.713, 2.003], [4.781, 2.919, 2.003], [3.157, 5.448, 2.225], [0.494, 5.448, 2.76], [3.536, 0.713, 2.982], [2.119, 2.919, 2.982], [4.349, 6.214, 3.738], [1.965, 4.682, 3.738], [1.635, 1.05, 3.738], [4.019, 2.582, 3.738], [3.866, 4.343, 4.496], [2.45, 6.548, 4.499], [5.491, 1.822, 4.713], [2.827, 1.822, 5.252], [1.21, 4.35, 5.483], [5.109, 6.54, 5.483], [4.308, 1.06, 6.213], [4.633, 4.662, 6.227], [1.372, 2.594, 6.246], [1.691, 6.192, 6.236], [0.87, 0.702, 6.955], [4.799, 2.917, 6.994], [3.175, 5.436, 7.221], [0.527, 5.449, 7.783], [3.529, 0.735, 7.947], [2.133, 2.917, 7.995], [4.343, 6.225, 8.648], [1.582, 1.054, 8.673], [4.011, 2.538, 8.746], [1.994, 4.71, 8.821], [2.498, 6.591, 9.504], [3.841, 4.276, 9.542], [5.47, 1.787, 9.654], [2.674, 1.693, 10.36], [1.134, 4.19, 10.44], [4.889, 6.508, 10.458], [0.951, 2.334, 11.458], [4.71, 4.703, 11.482], [3.199, 7.162, 11.507], [3.657, 2.342, 12.195], [5.929, 7.198, 12.188], [2.124, 4.79, 12.207], [5.462, 3.5, 13.949], [3.914, 5.919, 13.966], [1.699, 1.076, 13.98], [4.351, 1.079, 14.36], [2.786, 3.496, 14.37], [1.231, 5.921, 14.374], [1.357, 2.542, 16.531], [2.917, 0.122, 16.524], [5.125, 4.966, 16.54], [4.069, 2.593, 16.65], [0.302, 0.173, 16.651], [2.512, 5.012, 16.645], [5.535, 1.831, 18.992], [2.427, 6.671, 18.983], [3.975, 4.252, 18.999], [2.824, 1.781, 18.872], [5.04, 6.625, 18.877], [1.266, 4.2, 18.872]]}}], "notes_on_the_results": {"notes": ["in cell 1 the two interfaces together hold much more O than the semiconductor's formula gives, as the search could add and remove atoms; a real contact with less O to draw on could have another barrier", "a negative interface energy may mean that the two crystals gain by reacting, or may come from where a free chemical potential was put in its range. The barrier is that of the arrangements found, and another search could give a different one", "the search could add or remove atoms at the chemical potentials given, as if from a reservoir, and the interface energy includes what that gained; had the two crystals been their only source, with pure elements left over, the same cells would give 0.47 J/m², or less if those elements reacted in turn"]}, "run_times": ["structure search with the learned potential PET-MAD (122 atoms): 700 s on 16 vCPUs (AMD EPYC).", "r²SCAN relaxation in our DFT code (122 atoms): 213 s on 16 vCPUs (AMD EPYC).", "r²SCAN single point in our DFT code (122 atoms): 270 s on 16 vCPUs (AMD EPYC)."]}